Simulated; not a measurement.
{"what": "Modifying a surface, as before an etch: added HF, on bare InP(110)", "coverage": "12 HF molecules in the cell, which is 8.2 per nm², or 2 for each (1×1) cell of the unreconstructed face", "series": "The coverage changes, through 1, 3, 6, 9 and 12 in the cell.", "method": "Plane-wave PAW DFT in our DFT code, with a smooth cutoff centred on 570 eV, a Γ-centred 3×3 mesh, a dipole correction, and Gaussian smearing of 0.02 eV, extrapolated to zero. Slabs and gases were relaxed in r²SCAN+rVV10. RPBE, rev-vdW-DF2 and HSE06 are single points on the r²SCAN+rVV10 structures and lattice, and of those only rev-vdW-DF2 has dispersion. The cell keeps the untreated lattice, so a modified layer can be strained. Energies have no zero-point, thermal or spin–orbit terms, and none is a barrier. Each slab's energy had a search for lower electronic states, spin-polarised ones included (a lighter one in HSE06). Each gas is the lowest of a few shapes, in each functional's own lowest spin, which needn't be the measured ground state.", "starting_surface": "In₃₀P₃₀, over 147.0 Å². The slab was cut from the bulk crystal, with 5 atomic layers and a bare, relaxed back. The lowest 2 are held.", "search": "Basin hopping with short anneals, on the learned potentials PET-MAD-XS and PET-MAD-S (1.6), which have no spin, tried 18,885 structures, with the added atoms on the surface, in its bonds and beneath it. From the lowest, 400 more were tried on another learned potential. The lowest structures on like materials and with other added elements were also tried here, first on a learned potential. The surface's own atoms could move, but none was added or lost. A structure didn't count if a molecule had come off (but for a hydride that hydrogen bonds hold), if two like added atoms had bonded, if one lay among the held atoms, or if it stood over 6 Å above the starting top. DFT calculated 20 of them and relaxed 15, with PET-MAD-S choosing the optimiser's steps. The lowest in this cell needn't be the real surface's form, nor one that it can reach.", "known_errors": "This kind's check against measurements passed for structures, and missed for energies and levels. In r²SCAN+rVV10, 25 bond lengths of adatoms on metals, Si and Ge were off by a mean 1.3% (0.03 Å), and the commonest site was right in all 30 layers, though for I on Ni(100) the lowest structure was a rebuilt one, and not the measured overlayer. It overbound H, O, Cl and I on metals by a mean 12% of the bond to the free atom (0.41 eV in 14 cases, against a mark of 8%), and by 28% in the four with a halogen. On those 14, rev-vdW-DF2 erred by 12% and RPBE by 5%. They take the lowest calculated coverage, which can be below the measured one. In r²SCAN+rVV10, eight changes of a work function, ionisation energy or electron affinity were off by a mean 38% (0.51 eV, against a mark of 25%), and 11 of 12 measured signs were right. The largest error was 87% (2.6 eV), for O on diamond, where the search found a rebuilt layer that the real surface needn't have. No binding energy was checked on a semiconductor. Against nine measured enthalpies of reactions among main-group gases, the bare electronic energies were off by a mean 2% (0.16 eV) in r²SCAN+rVV10, 8% in RPBE, 5% in rev-vdW-DF2 and 2% in HSE06. Against four of tungsten's fluorides, which also lack spin–orbit coupling, r²SCAN+rVV10 overbound by a mean 7% (0.9 eV). Removal energies haven't been checked against measurements, and aren't etch rates. They can jump by several eV between coverages, with how well the hole heals. Of about 1,600 whose remaining atoms another calculation also reached, a fifth were over 10% lower with the rest in its lowest known form. RPBE's removal energies can be far below the others'. In one test each on Si, TiN and HfO₂, relaxing the slabs in RPBE at its own volume raised them by 1, 5 and 19% (up to 0.65 eV), which closed under a fifth of that difference. A second search, twice as hard and from another seed, ended over 0.05 eV a cell above or below the first in 3 of 78 plain overlayers, and in 33 of 76 rebuilt layers. Those 33 differed by a median 3% of the mean reaction energy (0.04 eV), and four by over 10%. On the same structures and one k-point, VASP differed from our DFT code by a mean 0.7% in both 173 reaction energies (0.01 eV) and 100 removal energies (0.03 eV). Lower structures can still have been missed. A rebuilt layer's shift of levels depends on the structure that its search ended in, which all the methods share. In 76 such layers a second search moved it by a mean 22% (0.24 eV) in r²SCAN+rVV10, and by up to 2 eV, with a change of sign. It moved 78 plain overlayers' shifts by a mean 4%, and seven of those by 0.05 to 0.5 eV.", "lowest_structure_in_r²SCAN+rVV10": "Back bonds broken in the cell: 12. Added atoms that lie beneath a neighbour: 10. Atoms other than H, N, O, S and halogens that lie over 1.2 Å from the starting places that they best match: 1 In (up to 1.7 Å) and 6 P (up to 3.1 Å; 5 lifted by over 1.5 Å, and at most 2.2). Still whole: 0 of the 12 HF. New bonds among the surface's own atoms: 1 In–P.", "reaction_energies_eV (negative is downhill)": [{"reaction": "HF(g) → HF(surface, split or whole)", "mean_from_the_starting_surface": {"r²SCAN+rVV10": -1.03, "RPBE": -0.57, "rev-vdW-DF2": -0.84, "HSE06": -0.7}, "methods_on_its_sign": "they agree", "mean_from_9_to_12_in_the_cell": {"r²SCAN+rVV10": -0.88, "RPBE": -0.54, "rev-vdW-DF2": -0.67, "HSE06": -0.39}}], "taking_off_an_atom": {"about": "The energy to take one atom of the surface into the gas, alone or with ligands from within 5 Å. PET-MAD-S ranked up to 12 unlike atoms that have enough within that reach, mostly with only their own and the nearest others, and DFT relaxed what the easiest of those left behind. That had no further search, so each value is an upper bound on its reaction's energy in this cell. A lone atom was taken from a modified site. Bonds and moves are net changes, since a like atom can drop into the hole. Only these products were tried.", "from_this_surface": [{"leaves_as": "In(g)", "its_unpaired_electrons_in_r²SCAN+rVV10": 1, "energy_eV": {"r²SCAN+rVV10": 4.93, "RPBE": 3.85, "rev-vdW-DF2": 4.25, "HSE06": 4.8}, "methods_on_the_sign": "they agree", "bonds_cut": {"In–P": 2, "In–F": 3}, "net_bonds_gained_by_the_rest": {"P–P": 1}, "atoms_tried": 6, "largest_move_of_the_rest_Å": 2.91, "doubts": ["Some of these results are doubtful; see the notes after them."], "notes_on_the_results": {"doubts": ["It has little or no gap in r²SCAN+rVV10, and the mesh was chosen for a slab with one."]}}, {"leaves_as": "InF₃(g)", "its_unpaired_electrons_in_r²SCAN+rVV10": 0, "energy_eV": {"r²SCAN+rVV10": 3.99, "RPBE": 2.22, "rev-vdW-DF2": 3.38, "HSE06": 3.03}, "methods_on_the_sign": "they agree", "bonds_cut": {"In–P": 2, "In–F": 3}, "net_bonds_gained_by_the_rest": {"In–P": 1, "In–F": 1}, "its_ligands": "It had 3 of its 3 ligands already.", "atoms_tried": 6, "largest_move_of_the_rest_Å": 4.47}, {"leaves_as": "PF₃(g)", "its_unpaired_electrons_in_r²SCAN+rVV10": 0, "energy_eV": {"r²SCAN+rVV10": 2.75, "RPBE": 1.42, "rev-vdW-DF2": 2.11, "HSE06": 1.87}, "methods_on_the_sign": "they agree", "bonds_cut": {"In–P": 1, "P–H": 2, "In–F": 6}, "net_bonds_gained_by_the_rest": {"In–In": 1, "In–H": 3}, "its_ligands": "It had none of its 3 ligands, and took 3 from other atoms.", "atoms_tried": 6, "largest_move_of_the_rest_Å": 2.61}], "from_the_starting_surface": [{"leaves_as": "In(g)", "its_unpaired_electrons_in_r²SCAN+rVV10": 1, "energy_eV": {"r²SCAN+rVV10": 5.54, "RPBE": 4.17, "rev-vdW-DF2": 4.62, "HSE06": 5.3}, "methods_on_the_sign": "they agree", "bonds_cut": {"In–P": 3}, "net_bonds_gained_by_the_rest": {"P–P": 2, "In–P": -2}, "atoms_tried": 2, "largest_move_of_the_rest_Å": 1.55, "with_the_rest_in_its_lowest_known_form": {"about": "Another calculation reached a lower structure of the remaining atoms, by taking InO off the surface with added O (1 in the cell). Getting there from this one may take several hops, which weren't calculated.", "energy_eV": {"r²SCAN+rVV10": 5.02, "RPBE": 3.9, "rev-vdW-DF2": 4.41, "HSE06": 4.75}}}]}, "the_modified_layer": {"about": "All in r²SCAN+rVV10, as means over each group. For the surface's own atoms, two numbers are the values before and after the modification. Bonds are judged by distance. A back bond joins two of the starting surface's atoms, other than H and terminal groups, and counts as broken once it's 25% longer or another atom has gone into it. ICOHP (more negative for a stronger covalent bond, and not a bond energy) and the bond order ICOBI come from our DFT code's own, still provisional projection, and compare only between bonds of the same elements. Bader's charges are left out where their basins are in doubt. Löwdin's depend on the projection, and show only trends.", "added_atoms": [{"atoms": "6 F, bonded to 2 In, with at least one of those over 0.6 Å above it", "height_over_those_Å": 0.17, "Bader_charge_e": -0.8, "Löwdin_charge_e": -0.52, "F–In": {"length_Å": 2.168, "range_Å": [2.11, 2.25], "ICOHP_eV": -3.14, "ICOBI": 0.32}}, {"atoms": "4 F, bonded to 2 In", "height_over_those_Å": 0.41, "Bader_charge_e": -0.8, "Löwdin_charge_e": -0.54, "F–In": {"length_Å": 2.193, "range_Å": [2.11, 2.25], "ICOHP_eV": -2.96, "ICOBI": 0.3}}, {"atoms": "2 F, bonded to 3 In, with at least one of those over 0.6 Å above it", "height_over_those_Å": -0.07, "Bader_charge_e": -0.8, "Löwdin_charge_e": -0.5, "F–In": {"length_Å": 2.319, "range_Å": [2.17, 2.57], "ICOHP_eV": -2.32, "ICOBI": 0.24}}, {"atoms": "10 H, bonded to 1 P", "height_over_those_Å": 0.2, "Bader_charge_e": -0.49, "Löwdin_charge_e": 0.05, "H–P": {"length_Å": 1.421, "ICOHP_eV": -6.45, "ICOBI": 0.97}}, {"atoms": "2 H, bonded to 1 P, with at least one of those over 0.6 Å above it", "height_over_those_Å": -0.77, "Bader_charge_e": -0.49, "Löwdin_charge_e": 0.04, "H–P": {"length_Å": 1.423, "ICOHP_eV": -6.39, "ICOBI": 0.97}}], "lowest_and_highest_added_atom_over_the_starting_top_Å": [-1.72, 2.66], "mean_distance_to_the_nearest_like_added_atom_Å": {"F": 2.78, "H": 2.08}, "the_surface's_atoms": [{"atoms": "4 In, bonded to 1 F of the added atoms", "rise_Å": -0.2, "Bader_charge_e": [0.93, 1.22], "change_of_Löwdin_charge_e": 0.33, "back_bonds_an_atom": {"before": 4.0, "kept": 3.0, "broken": 1.0}, "kept_back_bonds": {"to": "P", "length_Å": [2.563, 2.535], "ICOHP_eV": [-4.35, -4.6], "ICOBI": [0.75, 0.793]}}, {"atoms": "3 In, bonded to 2 F of the added atoms", "rise_Å": 0.25, "Bader_charge_e": [0.91, 1.38], "change_of_Löwdin_charge_e": 0.4, "back_bonds_an_atom": {"before": 3.7, "kept": 2.7, "broken": 1.0, "new": {"P": 0.3}}, "kept_back_bonds": {"to": "P", "length_Å": [2.551, 2.562], "ICOHP_eV": [-4.46, -4.4], "ICOBI": [0.783, 0.743]}}, {"atoms": "4 In, bonded to 3 F of the added atoms", "rise_Å": 0.38, "Bader_charge_e": [0.87, 1.45], "change_of_Löwdin_charge_e": 0.45, "back_bonds_an_atom": {"before": 3.0, "kept": 2.0, "broken": 1.0}, "kept_back_bonds": {"to": "P", "length_Å": [2.514, 2.511], "ICOHP_eV": [-4.81, -4.93], "ICOBI": [0.883, 0.866]}}, {"atoms": "1 In, bonded to 4 F of the added atoms", "rise_Å": 0.33, "Bader_charge_e": [0.87, 1.56], "change_of_Löwdin_charge_e": 0.52, "back_bonds_an_atom": {"before": 3.0, "kept": 2.0, "broken": 1.0}, "kept_back_bonds": {"to": "P", "length_Å": [2.514, 2.538], "ICOHP_eV": [-4.81, -4.78], "ICOBI": [0.883, 0.796]}}, {"atoms": "1 P, bonded to 2 H of the added atoms", "rise_Å": 1.04, "Bader_charge_e": [-0.82, 0.77], "change_of_Löwdin_charge_e": 0.4, "back_bonds_an_atom": {"before": 3.0, "kept": 1.0, "broken": 2.0, "new": {"In": 1.0}}, "kept_back_bonds": {"to": "In", "length_Å": [2.509, 2.544], "ICOHP_eV": [-5.07, -4.74], "ICOBI": [0.967, 0.794]}}, {"atoms": "5 lifted P, bonded to 2 H of the added atoms", "rise_Å": 2.05, "Bader_charge_e": [-0.82, 0.77], "change_of_Löwdin_charge_e": 0.25, "back_bonds_an_atom": {"before": 3.0, "kept": 1.0, "broken": 2.0}, "kept_back_bonds": {"to": "In", "length_Å": [2.509, 2.489], "ICOHP_eV": [-5.06, -5.15], "ICOBI": [0.967, 0.968]}}], "broken_back_bonds_in_the_cell": 12}, "levels_eV": {"about": "The edges are the highest filled and lowest empty levels on the mesh, from the vacuum over the top face. The whole slab's are often states of its untreated back, so the upper half's take only levels with a third or more of their weight above about the starting slab's middle, and can jump by 1 eV or more as a level crosses that share. They are a thin slab's, which may be surface states, and aren't the bulk's ionisation energy or electron affinity.", "edges": {"r²SCAN+rVV10": {"before": {"whole_slab": [-5.41, -4.01], "upper_half": [-5.41, -4.01]}, "after": {"whole_slab": [-5.77, -4.26], "upper_half": [-6.21, -4.26]}}, "HSE06": {"before": {"whole_slab": [-5.6, -3.83], "upper_half": [-5.6, -3.83]}, "after": {"whole_slab": [-6.03, -4.14], "upper_half": [-6.5, -4.14]}}}, "rise_of_the_vacuum_level_over_the_held_atoms'_potential": {"r²SCAN+rVV10": 0.28, "RPBE": 0.33, "rev-vdW-DF2": 0.26, "HSE06": 0.35}}, "other_structures": {"others_that_r²SCAN+rVV10_relaxed_to_within_0.01_to_0.2_eV_a_cell": 5, "some_with_other_sites_or_bonds (which needn't be the next lowest)": [{"r²SCAN+rVV10_energy_above_this_one_eV_a_cell": 0.06, "added_atoms": "7 H bonded to 1 P; 6 F bonded to 1 H and 1 In; 3 H bonded to 1 F; 2 F bonded to 1 In; 2 F bonded to 2 In, with at least one of those over 0.6 Å above it; 2 H bonded to 2 F; 1 F bonded to 1 H; 1 F bonded to 2 In. Broken bonds of the surface's own: 1."}, {"r²SCAN+rVV10_energy_above_this_one_eV_a_cell": 0.64, "added_atoms": "6 F bonded to 1 H and 1 In; 6 H bonded to 1 P; 4 H bonded to 1 F; 2 F bonded to 1 H; 2 F bonded to 1 In; 2 F bonded to 2 In; 2 H bonded to 2 F. Broken bonds of the surface's own: 0."}]}, "structure": {"about": "Relaxed in r²SCAN+rVV10, in Cartesian Å, and without its 24 deepest atoms.", "cell": [[12.486, 0.0, 0.0], [0.0, 11.772, 0.0], [0.0, 0.0, 28.0]], "added": ["H 12.35 11.44 13.44", "H 7.24 5.91 13.26", "H 7.91 10.91 13.23", "H 8.48 7.51 12.84", "H 11.47 1.44 12.81", "H 3.18 1.99 12.76", "H 9.75 11.67 12.71", "H 5.33 1.99 12.64", "H 3.05 7.01 12.49", "H 0.67 8.05 12.29", "H 11.20 7.55 11.97", "H 4.97 7.46 11.89", "F 2.40 10.91 11.19", "F 5.91 10.90 11.16", "F 2.03 4.50 10.96", "F 6.38 4.41 10.78", "F 9.51 7.47 9.86", "F 2.22 7.22 9.81", "F 6.52 7.32 9.80", "F 11.67 1.68 9.76", "F 6.25 1.35 9.71", "F 2.08 1.38 9.69", "F 8.94 1.66 9.56", "F 12.20 7.50 9.06"], "others": ["P 0.30 0.93 12.96", "P 8.60 6.09 12.89", "P 8.44 0.41 12.89", "P 4.35 6.54 12.79", "P 12.31 6.94 12.60", "P 4.21 2.21 11.81", "In 4.21 4.81 11.00", "In 0.48 0.16 10.61", "In 7.86 0.04 10.51", "In 8.01 5.91 10.49", "In 4.16 0.06 10.45", "In 0.53 5.96 10.42", "P 12.47 10.42 8.64", "P 8.34 10.28 8.55", "In 10.48 8.76 8.51", "P 4.19 4.31 8.50", "P 4.11 10.23 8.50", "P 12.45 4.40 8.49", "In 10.41 2.82 8.47", "P 8.44 4.48 8.45", "In 1.93 8.80 8.43", "In 6.27 8.87 8.36", "In 6.38 3.04 8.35", "In 2.04 3.01 8.26", "In 4.14 5.87 6.46", "In 8.34 11.74 6.45", "In 12.48 11.75 6.44", "In 12.45 5.89 6.44", "In 4.19 11.74 6.42", "In 8.35 5.92 6.38", "P 6.27 1.46 6.36", "P 2.06 7.35 6.35", "P 6.22 7.34 6.35", "P 10.40 7.41 6.35", "P 10.41 1.45 6.34", "P 2.09 1.42 6.31"]}, "run_times": ["r²SCAN+rVV10 relaxation of the starting surface in our DFT code, with other functionals' single points (60 atoms): 1,436 s on 16 vCPUs (AMD EPYC 9755).", "r²SCAN+rVV10 relaxations of a gas in our DFT code, with other functionals' single points, 4 runs (1 to 4 atoms): 164 to 1,851 s each on 8 vCPUs (AMD EPYC, Intel Xeon).", "relaxations with the treatment undone, on the learned potential PET-MAD-S (1.6): 29 s on 16 vCPUs (Intel Xeon).", "r²SCAN+rVV10 relaxations of the surfaces that products leave behind, in our DFT code, with other functionals' single points, 2 runs (59 to 80 atoms): 2,446 to 3,367 s each on 16 vCPUs (AMD EPYC, AMD EPYC 9755).", "HSE06 single points in our DFT code, from r²SCAN+rVV10's states (59 atoms): 3,872 s on 32 vCPUs (AMD EPYC 9755).", "basin hopping on the learned potentials PET-MAD-XS and PET-MAD-S (1.6), 2 runs (84 atoms): 2,977 to 2,984 s each on 16 vCPUs (AMD EPYC).", "random changes to structures, with no calculation, 2 runs: 5 s each on 4 vCPUs (Intel Xeon).", "relaxations with a learned potential, and not DFT, 5 runs (84 atoms): 1 to 33 s each on one shared H100.", "r²SCAN+rVV10 relaxations of a coverage's candidates in our DFT code, with other functionals' single points (84 atoms): 5,140 s on 16 vCPUs (AMD EPYC).", "r²SCAN+rVV10 relaxations of the surfaces that products leave behind, in our DFT code, with other functionals' single points (83 atoms): 9,073 s on 32 vCPUs (Intel Xeon).", "HSE06 single points in our DFT code, from r²SCAN+rVV10's states (83 atoms): 155 s on one H100."]}